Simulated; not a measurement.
{"formula": "PbF2", "space_group": "Pnma", "property": "orbital make-up of the electronic states", "method": {"name": "r²SCAN, with Löwdin's projections of the states", "program": "our DFT code", "known_error": "In our tests on 61 crystals, our DFT code and VASP agreed within 0.05 eV on a centre and 1 point on a share nine times in ten, but another choice of orbitals often changes a share by 10 to 60% of itself, and typically moves a centre by 0.1 eV, or by 0.3 for an early metal's d and 0.7 for a metal's p."}, "notes": ["Our DFT code projects the states on free atoms' orbitals, made orthogonal by Löwdin's method, and our own script averages over energy, so counts and shares are approximate.", "A shell's centre is the mean energy of the middle 80% of its filled states, over all its element's atoms, and its marks are the means around their 10% and 90% points. Its count includes its share of the bonds, so a formally empty shell has one too.", "What a shell has below the lowest energy that is counted, as in the 2s bands of N, O and F, is left out, so its count can be short.", "Energies are from the valence-band top, and states are counted down to −12 eV, or −17 for Pb 6s. A shell may have gaps between its marks, so its centre is a mean and needn't be a level. Weight in a distant band can pull a mark far out, and the centre too.", "The shares of the highest filled and the lowest empty state are means over any states that are degenerate with them. Those within 0.3 eV can differ, since a flatter band nearby can outweigh that state.", "The rest of the states lies in shells that aren't named, such as most elements' outer s, or in no orbital, as between the atoms.", "These states are calculated without spin–orbit coupling, which would split Pb 6p.", "The remaining notes are on the crystal's structure and ground state.", "Without spin–orbit coupling, the gap in r²SCAN of a halide of Tl or Pb is typically about 10% too narrow.", "With spin–orbit coupling a gap in r²SCAN is usually too narrow, so it needn't be nearer the real one than the gap without."], "structure": {"cell": {"a": 6.419, "b": 3.884, "c": 7.683}, "sites": [["Pb", "4c", 0.2445, 0.25, 0.1043], ["F", "4c", 0.0271, 0.25, 0.8482], ["F", "4c", 0.1406, 0.25, 0.4362]], "relaxed_in": "r²SCAN", "starting_structure": "a measured one from the Crystallography Open Database"}, "values": {"filled_shells": {"Pb 6s": {"electrons_per_atom": 1.9, "centre_eV": -4.45, "lower_mark_eV": -6.6, "upper_mark_eV": -0.3}, "Pb 6p": {"electrons_per_atom": 0.7, "centre_eV": -3.37, "lower_mark_eV": -4.2, "upper_mark_eV": -1.9}, "F 2p": {"electrons_per_atom": 5.6, "centre_eV": -2.64, "lower_mark_eV": -4.4, "upper_mark_eV": -1.2}}, "shares_within_0.3_eV_of_the_valence_band_top_percent": {"F 2p": 62, "Pb 6s": 36, "Pb 6p": 2, "the rest": 1}, "shares_within_0.3_eV_of_the_conduction_band_bottom_percent": {"Pb 6p": 76, "F 2p": 12, "Pb 6s": 1, "the rest": 11}, "shares_of_the_highest_filled_state_percent": {"F 2p": 62, "Pb 6s": 35, "Pb 6p": 2, "the rest": 1}, "shares_of_the_lowest_empty_state_percent": {"Pb 6p": 75, "F 2p": 13, "the rest": 11}}, "ground_state": {"method": "r²SCAN", "program": "our DFT code", "energy_above_hull_meV_per_atom": 0, "magnetic_order": "none"}, "run_times": {"this_property": ["Our DFT code, r²SCAN single point with density of states (12 atoms, 112 k-points, 1,008-point k-mesh for the density of states): 15 s on 16 vCPUs (AMD EPYC)."]}}